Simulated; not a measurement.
{"formula": "Ti3MnRu2Al3", "space_group": "P-62m", "property": "Mössbauer parameters", "of": {"nucleus": "99Ru"}, "method": {"name": "r²SCAN", "program": "dft", "known_error": "In our tests its isomer shifts missed 11 measured ones by 0.06 mm/s on average, of a range of 1.9."}, "notes": ["The parameters are for atoms at rest. Velocities are for the γ ray of 89.4 keV. The coupling is eQVzz, for the excited level's tabulated quadrupole moment Q of +231 mb (Stone, IAEA, INDC(NDS)-0833, 2021).", "The isomer shift is against Ru metal, from the density at the nucleus by a straight line that is fitted to the measured shifts of 11 sites. Four of those are complex ions, which we calculated in salts of our own choice. We haven't compared this nucleus's calculated couplings with measured ones."], "structure": {"cell": {"a": 7.094, "c": 3.004}, "sites": [["Ti", "3f", 0.2702, 0, 0], ["Mn", "1b", 0, 0, 0.5], ["Ru", "2c", "1/3", "2/3", 0], ["Al", "3g", 0.6221, 0, 0.5]], "relaxed_in": "r²SCAN", "starting_structure": "a calculated one from the Alexandria database"}, "values": {"sites": {"Ru": {"isomer_shift_mm_per_s": -0.22, "quadrupole_coupling_mm_per_s": 0.04, "Vzz_1e21_V_per_m2": 0.46, "asymmetry": 0, "Vzz_axis": "along c"}}}, "ground_state": {"method": "r²SCAN", "program": "dft", "energy_above_hull_meV_per_atom": 128, "magnetic_order": "none"}, "notes_on_the_results": {"notes": ["By Löwdin's projections, Ru's d orbitals hold 7.58 electrons, and dxy + dx²−y² − (dxz + dyz)/2 − dz² is +0.20, with z along the axis of Vzz. These counts move charge from anions to cations, so they compare only between sites with like neighbours, and to about 0.03 electron. A positive imbalance makes Vzz more positive, but uneven p orbitals, which aren't counted, often outweigh it."]}, "run_times": {"this_property": ["r²SCAN single point with electric field gradients (9 atoms, 3,888 k-points): 19 s on 16 vCPUs (AMD EPYC).", "r²SCAN single point with electric field gradients (9 atoms, 1,701 k-points): 34 s on 4 vCPUs (AMD EPYC).", "r²SCAN single point (9 atoms, 784 k-points): 24 s on 4 vCPUs (AMD EPYC).", "Together these used 8.9 vCPU-minutes."]}}